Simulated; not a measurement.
{"material": "P6₃/mmc Ti₂GaN(0001) on Cmcm Pd₃S(111)", "family": "joints between two conductors", "design": {"substrate": "Pd3S", "film": "Ti2GaN", "fit": 1}, "method": "One abrupt interface between two stoichiometric slabs in vacuum, at 0 K, with the film strained to the substrate. Indices are on the axes of each space group's standard setting. Each crystal was relaxed beforehand in r²SCAN+rVV10 in VASP. The learned potential PET-MAD ranked its faces and endings, and with D3 chose the arrangement, and but for magnetic metals and some other magnets set the film's thinning and inner displacements and each slab's far face, which DFT holds as they are. r²SCAN+rVV10 in our DFT code (PAW, 480 eV, dipole correction) relaxed up to 6 Å on each side of the interface, and the same atoms of each slab alone, for up to three pairs of endings. The values are those of the pair with the highest work of separation less the cost of its two cuts, which is the potential's less what the bare slabs gain in DFT.", "check_against_measurements": {"summary": "The works were compared with published values for 30 pairs. The 6 pairs of solid elements, whose values rest on estimated surface energies, were 0.27 J/m² off (root mean square), but the 24 of a metal on a carbide, nitride or boride, mostly measured as liquid drops and then raised by 28% (the median by which the solid metals' calculated surface energies exceed their liquids' measured surface tensions), were 1.3 J/m² too high on average, and their differences hardly beat predicting none (1.15 against 1.26 J/m²). The work functions of 41 faces, nearly all of elements, were 0.31 eV off, and 0.11 eV too low on average. Works between other compounds, and the distance, are unchecked. About a fifth of the library was added after this comparison: most of its magnets, ordered alloys and semimetals, every crystal of over 24 atoms, and those with Pr, Nd or a noble gas.", "properties": {"work of separation": {"bar": "missed, with an error in a change of 1.18 J/m², against a bar of 0.45 and 1.44 for predicting no change", "least_change_taken_as_resolved": "1.45 J/m²"}, "contact potential": {"bar": "missed, with an error in a change of 0.41 eV, against a bar of 0.30 and 0.82 for predicting no change", "least_change_taken_as_resolved": "0.45 eV"}}}, "warnings": ["Nothing tests how far the two crystals would react in time, or whether this interface could be grown. Other faces, endings or oxygen contents can give very different values."], "caution": "Some of these results are doubtful; see the notes after them.", "substrate": {"formula": "Pd3S", "space_group": "Cmcm", "lattice_lengths_A": [7.367, 5.358, 6.299], "face": "(111)", "cells_in_the_ending": 1, "outer_planes_before_relaxing": "Pd, Pd at 0.4 Å, Pd at 0.7 Å, Pd at 1.4 Å", "on_the_relaxed_bare_face": "each element's outermost atom lies at a depth of 0.0 Å for Pd and 1.4 Å for S", "bare_work_function_eV": 4.69}, "film": {"formula": "Ti2GaN", "space_group": "P6_3/mmc", "lattice_lengths_A": [2.993, 2.993, 13.243], "face": "(0001)", "cells_in_the_ending": 1, "outer_planes_before_relaxing": "Ti, N at 1.2 Å, Ti at 2.3 Å", "on_the_relaxed_bare_face": "each element's outermost atom lies at a depth of 0.0 Å for Ti, 1.1 Å for N and 4.4 Å for Ga", "note": "The lattice lengths are the unstrained crystal's, and the bare levels the strained film's.", "bare_work_function_eV": 4.87}, "fit": "9 cells of Ti₂GaN(0001) on 2 of Pd₃S(111), with [5-4-10] along [11-2], in 69.6 Å² and 136 atoms; the film is strained by +1.6% and −1.8% in the plane and +0.2% along its normal", "values": {"work_of_separation_J_per_m2": 4.67, "shortest_distance_across_A": 2.44, "contact_potential_eV": 0.18}, "standard_errors": {}, "definitions": {"work_of_separation_J_per_m2": "The energy to part the interface into two relaxed slabs, with the film still strained.", "shortest_distance_across_A": "The shortest distance between an atom of the substrate and one of the film.", "contact_potential_eV": "The film's work function less the substrate's, on the bare faces that join."}, "search": ["the learned potential PET-MAD, with D3's dispersion, relaxed 64 placings of 4 pairs of endings, and has a work of separation of 5.14 J/m² for this one", "Pd₃S ends, before relaxing and in one cell of its face, in Pd, Pd at 0.4 Å, Pd at 0.7 Å, Pd at 1.4 Å", "Ti₂GaN ends, before relaxing and in one cell of its face, in Ti, N at 1.2 Å, Ti at 2.3 Å"], "other_endings": ["in the same DFT with Pd₃S ending in Pd, PdS at 0.6 Å, S at 1.0 Å, Pd at 1.5 Å, which ranks 0.46 J/m² behind: contact potential −0.18 eV and work of separation 4.21 J/m², with a bare work function of 5.04 eV for Pd₃S and Ti–S nearest across (its joined cell's furthest atom, of Pd, moved 1.25 Å; less sure, for a rearranged joined cell)", "in the same DFT with Ti₂GaN ending in Ga, Ti at 2.2 Å, which ranks 0.63 J/m² behind: contact potential −0.43 eV and work of separation 4.05 J/m², with a bare work function of 4.25 eV for Ti₂GaN and Ga–Pd nearest across (its joined cell's furthest atom, of Pd, moved 1.85 Å; less sure, for a rearranged joined cell and the start of a reaction or of mixing)"], "bonding": "shortest distance across 2.44 Å (Ti–Pd, the film's atom first); contacts within 1.17 times their covalent radii and 0.7 Å of both atoms' shortest: Ti–Pd 33.0 per nm² at 2.44–2.75 Å", "structure": {"cell_A": [[1.403, 7.646, 0.0], [-9.109, 0.0, 0.0], [0.0, 0.0, 40.32]], "symbols": "Pd S Pd S Pd Pd Pd Pd Pd S Pd S Pd Pd Pd Pd Pd S Pd S Pd Pd Pd Pd Pd S Pd S Pd Pd Pd Pd Pd S Pd S Pd Pd Pd Pd Pd S Pd S Pd Pd Pd Pd Pd S Pd S Pd Pd Pd Pd Pd S Pd S Pd Pd Pd Pd Ga Ti N Ti Ga Ti N Ti Ga Ti N Ti Ga Ti N Ti Ga Ti N Ti Ga Ti N Ti Ga Ti N Ti Ga Ti N Ti Ga Ti N Ti Ga Ti N Ti Ga Ti N Ti Ga Ti N Ti Ga Ti N Ti Ga Ti N Ti Ga Ti N Ti Ga Ti N Ti Ga Ti N Ti Ga Ti N Ti", "substrate_atoms": 64, "positions_from_the_learned_potential_A": [[-3.26, 5.18, 7.24], [-1.09, 4.15, 7.28], [-0.21, 2.02, 7.57], [-2.62, 7.49, 7.64], [-0.36, 7.43, 8.24], [-2.56, 3.03, 8.87], [-0.32, 4.73, 9.4], [-2.61, 6.49, 9.72], [-0.37, 2.11, 10.35], [-2.7, 1.81, 10.84], [-0.36, 7.38, 11.11], [0.64, 5.33, 11.37], [-1.69, 4.97, 11.88], [-4.06, 0.65, 12.53], [-1.75, 2.32, 12.88], [0.56, 3.98, 13.24], [-0.42, 7.34, 13.92], [-2.73, 6.97, 14.45], [-1.75, 4.91, 14.67], [-0.77, 2.85, 14.89], [-3.12, 2.53, 15.48], [0.49, 5.82, 16.04], [-1.8, 7.48, 16.48], [-0.95, 1.51, 16.81], [-1.73, 4.81, 17.51], [0.53, 4.35, 17.79], [-3.39, 2.51, 18.39], [-2.24, 0.55, 18.44], [-3.45, 6.52, 19.96], [-0.57, 1.51, 19.94], [-1.89, 4.03, 20.08], [-0.52, 6.47, 19.96], [-7.81, 5.18, 7.24], [-5.65, 4.15, 7.28], [-4.76, 2.02, 7.57], [-7.18, 7.49, 7.64], [-4.91, 7.43, 8.24], [-7.11, 3.03, 8.87], [-4.88, 4.73, 9.4], [-7.16, 6.49, 9.72], [-4.92, 2.11, 10.35], [-7.25, 1.81, 10.84], [-4.92, 7.38, 11.11], [-3.92, 5.33, 11.37], [-6.24, 4.97, 11.88], [-8.61, 0.65, 12.53], [-6.3, 2.32, 12.88], [-4.0, 3.98, 13.24], [-4.97, 7.34, 13.92], [-7.29, 6.97, 14.45], [-6.3, 4.91, 14.67], [-5.32, 2.85, 14.89], [-7.65, 2.43, 15.36], [-4.06, 5.83, 16.03], [-6.39, 7.45, 16.5], [-5.42, 1.42, 16.76], [-6.33, 4.75, 17.52], [-4.01, 4.71, 18.0], [-7.74, 2.22, 18.12], [-6.58, 0.24, 18.43], [-6.71, 6.67, 19.9], [-5.62, 1.7, 19.97], [-8.06, 4.13, 20.09], [-5.15, 4.29, 20.02], [-0.49, 6.6, 33.08], [-2.0, 5.76, 30.92], [-0.47, 4.92, 29.77], [-0.5, 6.62, 28.61], [-2.01, 5.78, 26.47], [-0.5, 6.63, 24.34], [-0.48, 4.92, 23.21], [-2.01, 5.77, 22.06], [-3.53, 6.6, 33.08], [-5.04, 5.76, 30.92], [-3.51, 4.92, 29.77], [-3.54, 6.62, 28.61], [-5.04, 5.78, 26.47], [-3.54, 6.61, 24.34], [-3.52, 4.9, 23.16], [-5.05, 5.78, 22.04], [-3.45, 1.51, 33.08], [-4.96, 0.67, 30.92], [-2.03, 7.47, 29.77], [-3.46, 1.52, 28.61], [-4.97, 0.68, 26.47], [-3.45, 1.52, 24.33], [-2.02, 7.46, 23.2], [-4.94, 0.65, 22.08], [-1.97, 4.06, 33.08], [-3.48, 3.21, 30.92], [-1.95, 2.37, 29.77], [-1.98, 4.07, 28.61], [-3.49, 3.23, 26.47], [-2.0, 4.06, 24.33], [-1.96, 2.37, 23.17], [-3.53, 3.19, 21.98], [-6.56, 6.6, 33.08], [1.03, 5.76, 30.92], [-6.55, 4.92, 29.77], [-6.58, 6.62, 28.61], [1.03, 5.78, 26.47], [-6.57, 6.64, 24.32], [-6.55, 4.93, 23.2], [1.03, 5.76, 22.07], [-6.49, 1.51, 33.08], [-8.0, 0.67, 30.92], [-5.07, 7.47, 29.77], [-6.5, 1.52, 28.61], [-8.0, 0.68, 26.47], [-6.5, 1.52, 24.33], [-5.07, 7.48, 23.16], [-8.01, 0.7, 21.97], [-5.01, 4.06, 33.08], [-6.52, 3.21, 30.92], [-4.99, 2.37, 29.77], [-5.02, 4.07, 28.61], [-6.52, 3.23, 26.47], [-5.01, 4.08, 24.34], [-4.99, 2.37, 23.22], [-6.52, 3.23, 22.06], [-0.42, 1.51, 33.08], [-1.92, 0.67, 30.92], [1.01, 7.47, 29.77], [-0.43, 1.52, 28.61], [-1.93, 0.68, 26.47], [-0.43, 1.52, 24.32], [1.01, 7.49, 23.15], [-1.93, 0.66, 22.01], [-8.04, 4.06, 33.08], [-0.45, 3.21, 30.92], [-8.03, 2.37, 29.77], [-8.06, 4.07, 28.61], [-0.45, 3.23, 26.47], [-8.05, 4.07, 24.35], [-8.03, 2.37, 23.19], [-0.44, 3.22, 22.06]], "relaxed_positions_A": [[-3.26, 5.18, 7.24], [-1.09, 4.15, 7.28], [-0.21, 2.02, 7.57], [-2.62, 7.49, 7.64], [-0.36, 7.43, 8.24], [-2.56, 3.03, 8.87], [-0.32, 4.73, 9.4], [-2.61, 6.49, 9.72], [-0.37, 2.11, 10.35], [-2.7, 1.81, 10.84], [-0.36, 7.38, 11.11], [0.64, 5.33, 11.37], [-1.69, 4.97, 11.88], [-4.06, 0.65, 12.53], [-1.75, 2.32, 12.88], [0.56, 3.98, 13.24], [-0.42, 7.34, 13.92], [-2.73, 6.97, 14.45], [-1.75, 4.91, 14.67], [-0.77, 2.85, 14.89], [-3.1, 2.49, 15.44], [0.48, 5.82, 16.03], [-1.77, 7.51, 16.49], [-0.91, 1.55, 16.85], [-1.77, 4.89, 17.53], [0.48, 4.41, 17.84], [-3.37, 2.49, 18.31], [-2.18, 0.56, 18.46], [-3.43, 6.51, 20.04], [-0.44, 1.44, 20.04], [-1.89, 3.97, 20.1], [-0.52, 6.45, 20.0], [-7.81, 5.18, 7.24], [-5.65, 4.15, 7.28], [-4.76, 2.02, 7.57], [-7.18, 7.49, 7.64], [-4.91, 7.43, 8.24], [-7.11, 3.03, 8.87], [-4.88, 4.73, 9.4], [-7.16, 6.49, 9.72], [-4.92, 2.11, 10.35], [-7.25, 1.81, 10.84], [-4.92, 7.38, 11.11], [-3.92, 5.33, 11.37], [-6.24, 4.97, 11.88], [-8.61, 0.65, 12.53], [-6.3, 2.32, 12.88], [-4.0, 3.98, 13.24], [-4.97, 7.34, 13.92], [-7.29, 6.97, 14.45], [-6.3, 4.91, 14.67], [-5.32, 2.85, 14.89], [-7.64, 2.39, 15.33], [-4.08, 5.9, 16.05], [-6.41, 7.47, 16.49], [-5.42, 1.4, 16.76], [-6.37, 4.84, 17.57], [-4.05, 4.67, 17.96], [-7.71, 2.32, 18.09], [-6.65, 0.29, 18.41], [-6.57, 6.55, 19.97], [-5.59, 1.64, 20.0], [-8.08, 4.12, 20.12], [-4.95, 4.19, 20.08], [-0.48, 6.59, 33.14], [-1.99, 5.75, 30.98], [-0.46, 4.9, 29.83], [-0.49, 6.6, 28.67], [-1.99, 5.76, 26.54], [-0.48, 6.6, 24.39], [-0.46, 4.89, 23.26], [-1.98, 5.73, 22.1], [-3.52, 6.59, 33.14], [-5.03, 5.75, 30.98], [-3.5, 4.9, 29.83], [-3.53, 6.6, 28.67], [-5.03, 5.76, 26.54], [-3.52, 6.59, 24.39], [-3.5, 4.88, 23.23], [-5.03, 5.74, 22.08], [-3.44, 1.49, 33.14], [-4.95, 0.65, 30.98], [-2.02, 7.45, 29.83], [-3.45, 1.51, 28.67], [-4.95, 0.66, 26.54], [-3.44, 1.49, 24.39], [-2.0, 7.43, 23.25], [-4.92, 0.63, 22.12], [-1.96, 4.04, 33.14], [-3.47, 3.2, 30.98], [-1.94, 2.35, 29.83], [-1.97, 4.06, 28.67], [-3.47, 3.21, 26.54], [-1.97, 4.03, 24.39], [-1.94, 2.34, 23.22], [-3.48, 3.19, 22.06], [-6.55, 6.59, 33.14], [1.05, 5.75, 30.98], [-6.54, 4.9, 29.83], [-6.56, 6.6, 28.67], [1.04, 5.76, 26.54], [-6.56, 6.61, 24.38], [-6.53, 4.89, 23.24], [1.05, 5.74, 22.1], [-6.48, 1.49, 33.14], [-7.99, 0.65, 30.98], [-5.06, 7.45, 29.83], [-6.49, 1.51, 28.67], [-7.99, 0.66, 26.54], [-6.48, 1.49, 24.38], [-5.04, 7.45, 23.22], [-7.99, 0.66, 22.03], [-5.0, 4.04, 33.14], [-6.51, 3.2, 30.98], [-4.98, 2.35, 29.83], [-5.01, 4.06, 28.67], [-6.51, 3.21, 26.54], [-5.0, 4.05, 24.39], [-4.97, 2.34, 23.26], [-6.5, 3.21, 22.07], [-0.4, 1.49, 33.14], [-1.91, 0.65, 30.98], [1.02, 7.45, 29.83], [-0.41, 1.51, 28.67], [-1.92, 0.66, 26.54], [-0.41, 1.49, 24.37], [1.02, 7.47, 23.21], [-1.9, 0.63, 22.05], [-8.03, 4.04, 33.14], [-0.43, 3.2, 30.98], [-8.02, 2.35, 29.83], [-8.04, 4.06, 28.67], [-0.44, 3.21, 26.54], [-8.04, 4.04, 24.39], [-8.0, 2.34, 23.23], [-0.42, 3.2, 22.09]], "largest_force_eV_per_A": 0.066}, "notes_on_the_results": {"warnings": ["The joined cell has rearranged, moving an atom of Pd in Pd₃S by 2.6 Å, and another search could end elsewhere.", "The crystals have begun to react or mix, and the values include that. These atoms have lost at least half of their shortest bonds to their own crystal, and are bonded to the other: 2 Pd of Pd₃S (from S to Ti)."]}, "run_times": ["structure search with the learned potential PET-MAD and D3 (136 atoms): 245 s on 16 vCPUs (Intel Xeon).", "r²SCAN+rVV10 relaxation of a slab in our DFT code, 7 runs (64 to 136 atoms): 85 to 657 s each on 16 vCPUs (Intel Xeon).", "r²SCAN+rVV10 single point of a slab in our DFT code, 7 runs (64 to 136 atoms): 74 to 521 s each on 16 vCPUs (Intel Xeon)."]}